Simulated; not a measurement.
{"step": "CO2* → CO* + O*", "covered_by": "O*, 10 in the cell, or 9.8 a nm²", "face": "Ru(0001)", "about": "Part of a network of reactions for the thermal atomic layer deposition of Ru on itself. The slab was cut from the crystal at rev-vdW-DF2's lattice (a = 2.711, c = 4.276 Å), and is 6.4 Å thick, with its lowest 50% of atoms held. In rev-vdW-DF2's tests of this slab with Cl, CO and an adatom, a finer k-mesh than the energies' moved an energy of adsorption by up to 0.01 eV (0.5%), a wider cell (where the site was the same) by 0.01 eV (0.6%), and more held layers by 0.07 eV (3.3%), where the percentages are of those energies' mean size.", "method": "Plane-wave PAW DFT in our DFT code. rev-vdW-DF2 made the structures and vibrations, from starts that learned potentials proposed, and r²SCAN+rVV10, optB88-vdW and RPBE are single points on those structures. optB88-vdW is close kin to rev-vdW-DF2, so their agreement shows little. RPBE has no dispersion, so it binds large fragments too weakly, to the slab and to each other. A star marks what is adsorbed. Energies are electronic, with no zero-point energy unless they say so. PET-MAD ran with D3 dispersion. The slab is Ru64, with its lowest 32 atoms held, in a cell of 1.02 nm² by 22.5 Å, with a dipole correction. Its k-mesh is 2×2 shifted for structures and 3×3 shifted for energies, which are extrapolated from a Gaussian smearing of 0.2 eV. Each energy had a search for lower electronic states. rev-vdW-DF2's also tested for a magnet, and the other methods have spin only where it found one. In a bond or a structure the slab's atoms are marked (s) and the layer's (l), and z is from the slab's highest atom under the layer alone. Atoms count as bonded within 1.22 times the sum of their covalent radii plus 0.1 Å, and hollows of different stacking aren't told apart. Wavenumbers are with the slab held still, so by the reduced mass the stretch of a bond to one of its atoms is too low, by up to about half where that atom is much the lighter. The layer is held still too, so the stretch of a heavy atom's bond to one of its light atoms can be several times too low. The layer's copies are spectators, and whatever the equation names is added to them. Every structure has that same count, which stay whole on the slab but are arranged anew, and its energy is taken against the layer alone, as its own search arranged it, which needn't be the lowest way. What is added can squeeze the spectators into the rest of a small cell, which can cost more than on a wide face at this coverage. Only a metal atom that is added, bare or in a complex, may bond to spectators, and not if one of its ligands is their like. Any other bond to one counts as another species, and so as another step. Whether such a layer would form, or last at a process's temperature, isn't tested here. Each reactant and product is at its lowest found, in a cell of its own with the whole layer.", "the_layer_alone_in_rev-vdW-DF2": {"copies_by_their_bonds": {"O to 3 Ru": 10}}, "search": "The learned potential PET-MAD began 18 scans and 40 guesses with the bonds half made, tried tops in 80 further arrangements of the spectators, and refined the lowest. DFT tried 2 of its lowest paths, and a lower one may exist. Moves between sites, of the spectators too, are taken to be faster than the step.", "known_errors": ["Against 15 barriers of small molecules on Ru, Rh, Ir and NiAl, derived from measurements (three are those of functionals that match molecular beams, one of them RPBE), the mean absolute error was 0.41 eV (46% of the mean size) in rev-vdW-DF2, 0.50 (55%) in r²SCAN+rVV10, 0.35 (39%) in optB88-vdW and 0.16 (18%) in RPBE. On average rev-vdW-DF2 put the 7 from the gas 0.56 eV (77%) too low, the 5 splittings on the surface 0.29 eV (31%) too low and the 3 recombinations 0.28 eV (22%) too high. In rev-vdW-DF2, 29 differences between them of over 0.2 eV (0.87 on average) were 58% off, and 86% had the right sign. So rev-vdW-DF2 missed our pass mark (0.2 eV and 25%, with differences under 50% off and 85% right in sign). RPBE met it. Trends between faces are barely tested. No measured case had a halogen, a precursor or a large ligand, or was on Mo or a silicide.", "That check is of clean faces. Among spectators only two values were checked, water's binding among O on Ru and CO's barrier to burning among O on Rh (with 0.44 of a layer, against the measured 0.5), and the mean absolute error was 0.18 eV (20% of the mean size) in rev-vdW-DF2, 0.33 (37%) in r²SCAN+rVV10, 0.18 (21%) in optB88-vdW and 0.27 (30%) in RPBE. These are too few for a pass.", "A lower arrangement may exist. A fragment that is no step's reactant has seldom had such a start.", "Of 161 random states and tops on covered faces, a search twice as long from another seed found one lower by over 0.1 eV for 29 (18%), by 1.12 eV at most, and only a higher one for 25. It found one for 1 of the 2 that had none.", "In 14 random cases with no spin in the narrower cells, VASP's r²SCAN+rVV10 gave the saddles' heights over their two ends within 0.008 eV of this program's on average (1.0% of their mean size), and 0.04 eV at worst."], "outcome": "The top is a saddle that was converged on DFT's forces, with a negative curvature along its mode. DFT relaxations from its two sides gave the structures before and after it. Those could stop at 0.05 eV/Å, so either may be a shelf and no true minimum.", "top_above_the_reactants_eV": {"covered": {"rev-vdW-DF2": 0.8, "r²SCAN+rVV10": 0.8, "optB88-vdW": 0.89, "RPBE": 1.42, "range": "0.62 eV, 63% of their mean size (0.09 eV without RPBE)"}, "clean": {"rev-vdW-DF2": 0.28, "r²SCAN+rVV10": 0.4, "optB88-vdW": 0.23, "RPBE": 0.18}}, "top_above_the_free_molecule_eV": {"covered": {"rev-vdW-DF2": 0.6, "r²SCAN+rVV10": 0.52, "optB88-vdW": 0.61, "RPBE": 1.49, "range": "0.97 eV, 120% of their mean size (0.09 eV without RPBE)", "signs": "agree"}, "clean": {"rev-vdW-DF2": -0.22, "r²SCAN+rVV10": -0.34, "optB88-vdW": -0.23, "RPBE": 0.55}}, "top_above_the_products_eV": {"covered": {"rev-vdW-DF2": 1.27, "r²SCAN+rVV10": 1.42, "optB88-vdW": 1.26, "RPBE": 1.27, "range": "0.16 eV, 12% of their mean size (0.16 eV without RPBE)"}, "clean": {"rev-vdW-DF2": 1.67, "r²SCAN+rVV10": 1.85, "optB88-vdW": 1.68, "RPBE": 1.68}}, "reaction_energy_eV": {"covered": {"rev-vdW-DF2": -0.46, "r²SCAN+rVV10": -0.62, "optB88-vdW": -0.37, "RPBE": 0.15, "range": "0.77 eV, 192% of their mean size (0.25 eV without RPBE)", "signs": "differ, but only by RPBE's"}, "clean": {"rev-vdW-DF2": -1.39, "r²SCAN+rVV10": -1.45, "optB88-vdW": -1.46, "RPBE": -1.5}}, "rise_of_the_top_from_the_clean_face_eV": {"rev-vdW-DF2": 0.82, "r²SCAN+rVV10": 0.86, "optB88-vdW": 0.84, "RPBE": 0.94, "range": "0.12 eV, 14% of their mean size (0.04 eV without RPBE)", "signs": "agree"}, "rates": {"about": "By transition-state theory, at kT/h over the highest in free energy of the top and the two sides, with no tunnelling, diffusion or count of equivalent paths. Where two fragments meet, a constant is per site, and is to be multiplied by both coverages. The adsorbate's atoms vibrate harmonically on a rigid slab, with imaginary modes and those under 50 cm⁻¹ raised to that, which understates the entropy of what is loosely bound. They leave out the layer's own vibrations and the entropy of its arrangements.", "°C": [200, 300, 400], "forward": {"rev-vdW-DF2_zero_point_change_to_the_top_eV": -0.06, "rev-vdW-DF2_prefactor_over_the_top_at_300_°C_per_s": "6.6e+10", "log10_rate_constant_per_s": {"rev-vdW-DF2": [2.9, 4.3, 5.2], "r²SCAN+rVV10": [2.9, 4.3, 5.3], "optB88-vdW": [2.0, 3.5, 4.6], "RPBE": [-3.6, -1.1, 0.7], "range": [6.5, 5.4, 4.6], "range_without_RPBE": [0.9, 0.8, 0.7]}}, "backward": {"rev-vdW-DF2_zero_point_change_to_the_top_eV": -0.02, "rev-vdW-DF2_prefactor_over_the_top_at_300_°C_per_s": "3.7e+12", "log10_rate_constant_per_s": {"rev-vdW-DF2": [-0.7, 1.6, 3.2], "r²SCAN+rVV10": [-2.3, 0.3, 2.1], "optB88-vdW": [-0.7, 1.6, 3.3], "RPBE": [-0.7, 1.6, 3.3], "range": [1.6, 1.3, 1.2], "range_without_RPBE": [1.6, 1.3, 1.2]}}, "from_the_gas": {"about": "Of an ideal gas that is trapped at every collision, and then either leaves or takes this step, on 15 sites a nm². It assumes a free way to where the path begins, which may be a ready hole in the layer, so the real chance may be orders of magnitude lower.", "collisions_per_site_and_s_at_10_Pa": [12000.0, 11000.0, 10000.0], "log10_chance_per_collision_if_the_way_in_is_free": {"rev-vdW-DF2": [-9.3, -8.2, -7.3], "r²SCAN+rVV10": [-8.5, -7.5, -6.7], "optB88-vdW": [-9.5, -8.3, -7.4], "RPBE": [-18.8, -16.0, -14.0], "range": [10.3, 8.5, 7.3], "range_without_RPBE": [1.0, 0.8, 0.7]}}}, "in_rev-vdW-DF2": {"apart": {"CO2*": "it lies clear of the slab", "CO*": "C to 1 Ru", "O*": "O to 3 Ru"}, "along_the_path": {"before": {"eV_against_the_top_on_the_structures_mesh": -0.24, "parting_O1–C2_Å": 1.39, "bonded": "O to 2 Ru; C to 1 Ru"}, "top": {"eV_against_the_top_on_the_structures_mesh": 0.0, "parting_O1–C2_Å": 1.82, "bonded": "O to 2 Ru; C to 1 Ru"}, "after": {"eV_against_the_top_on_the_structures_mesh": -1.17, "parting_O1–C2_Å": 3.11, "bonded": "O to 3 Ru; C to 1 Ru"}}, "at_the_top": {"bonds_to_the_slab_Å": {"O1–Ru(s)": [2.03, 2.03], "C2–Ru(s)": [2.02]}, "own_bonds_Å": {"C2–O3": 1.16}, "bader_charge_e": -0.73, "bader_charges_e": {"O1": -0.73, "C2": 1.06, "O3": -1.06}, "work_function_eV": {"the_layer_alone": 6.38, "with_it": 6.78}, "wavenumbers_cm-1": "361i 63 141 283 341 422 450 608 1935", "to_the_nearest_spectators_Å": ["O1–O(l) 2.82", "O1–O(l) 2.83", "C2–O(l) 3.36"], "structure_Å": "O1 0.00 0.00 1.56; C2 0.00 -1.80 1.81; O3 0.01 -2.10 2.94; Ru(s) -1.27 0.10 -0.01; Ru(s) 1.26 0.10 -0.02; Ru(s) 0.00 -2.19 -0.16; O(l) 2.64 0.91 1.17; O(l) -2.65 0.91 1.18; O(l) 2.64 -3.78 1.16"}}, "notes": ["CO2* is bound differently on the clean face (O to 1 Ru (×2); C to 3 Ru), so the two faces' values are of unlike states."], "run_times": ["a search for a fragment's layers with the learned potential PET-MAD (82 atoms): 707 s on 16 vCPUs (AMD EPYC).", "anneals by molecular dynamics, and relaxations with a learned potential, and not DFT (74 atoms): 107 s on one shared H100.", "relaxations with a learned potential, and not DFT (74 atoms): 1 s on one shared H100.", "rev-vdW-DF2 relaxation of a slab in our DFT code, 4 runs (74 atoms): 36 to 42 s each on 16 vCPUs (AMD EPYC).", "rev-vdW-DF2 single point on a slab in our DFT code, with a search for lower electronic states, 3 runs (74 to 77 atoms): 18 to 280 s each on 16 vCPUs (AMD EPYC).", "a search for a fragment's poses with the learned potential PET-MAD (67 atoms): 136 s on 16 vCPUs (AMD EPYC).", "a search for a step's saddles with the learned potential PET-MAD, 2 runs (67 to 77 atoms): 309 to 755 s each on 16 vCPUs (AMD EPYC).", "a search for a fragment's poses among spectators with the learned potential PET-MAD (77 atoms): 142 s on 16 vCPUs (AMD EPYC).", "rev-vdW-DF2 search for a saddle and its ends in our DFT code, with the learned potential PET-MAD choosing the steps (77 atoms): 376 s on 16 vCPUs (AMD EPYC).", "r²SCAN+rVV10 single point on a slab in our DFT code, with a search for lower electronic states, 2 runs (74 to 77 atoms): 121 to 125 s each on 16 vCPUs (AMD EPYC).", "optB88-vdW single point on a slab in our DFT code, with a search for lower electronic states, 2 runs (74 to 77 atoms): 39 to 40 s each on 16 vCPUs (AMD EPYC).", "RPBE single point on a slab in our DFT code, with a search for lower electronic states, 2 runs (74 to 77 atoms): 33 s each on 16 vCPUs (AMD EPYC).", "rev-vdW-DF2 force constants of an adsorbate by finite differences in our DFT code (77 atoms): 243 s on 16 vCPUs (AMD EPYC)."]}